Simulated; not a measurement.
{"formula": "Li3CrF6", "space_group": "Pna2_1", "property": "infrared spectrum", "method": {"name": "r²SCAN+U (U = 1 eV on Cr), from the harmonic vibrations at Γ and the Born charges, with those charges from Berry phases, and with the electronic permittivity in HSE06", "program": "dft", "known_error": "In our tests of r²SCAN on 200 measured infrared and Raman lines of 41 crystals, half of the frequencies were within 1.6% and nine in ten within 7%, soft ones worst, but no intensity was compared with a measurement; none of those tests was on a magnet."}, "notes": ["In our tests HSE06's electronic permittivity was 5% below the measured one in MnO, and 7 to 25% below PBEsol+U's in four oxides.", "By symmetry, the optical modes are 30A2, seen in Raman spectra alone; and 29A1 + 29B1 + 29B2, seen in both Raman and infrared spectra.", "Only a few kinds of bond are examined in naming a mode's motion, so it may also stretch others.", "The lines are at their harmonic, transverse frequencies. Stability away from Γ wasn't calculated. Intensities are areas, averaged over directions and for a mole of the formula as it's written. A relative one has the largest as 100, and is null where symmetry forbids the line. Brackets give the direction of the field that is absorbed. Only the main shares of the kinetic energy are given.", "The remaining notes are on the crystal's structure and ground state.", "In our tests on five chlorides and bromides, the gap in r²SCAN with a U was up to 1.5 eV too narrow. We have tested no fluoride, whose gap may be several eV too narrow.", "r²SCAN+U can choose the wrong magnetic order, or give one to a crystal that really has none."], "caution": "Some of these results are doubtful; see the notes after them.", "structure": {"cell": {"a": 9.502, "b": 8.375, "c": 4.971}, "sites": [["Li", "4a", 0.1018, 0.0522, 0], ["Li", "4a", 0.1257, 0.6399, 0.4914], ["Li", "4a", 0.1489, 0.4492, 0.9971], ["Cr", "4a", 0.1286, 0.2606, 0.4977], ["F", "4a", 0.01, 0.4166, 0.6735], ["F", "4a", 0.0221, 0.256, 0.1716], ["F", "4a", 0.0229, 0.0923, 0.6529], ["F", "4a", 0.2299, 0.4398, 0.3516], ["F", "4a", 0.2395, 0.2666, 0.817], ["F", "4a", 0.249, 0.1111, 0.317]], "relaxed_in": "r²SCAN+U (U = 1 eV on Cr)", "starting_structure": "a calculated one from the Materials Cloud three-dimensional crystals database, as copied in the data set Massive Atomic Diversity"}, "values": {"infrared_active_lines": 87, "strongest_line_cm-1": 524, "its_intensity_km_per_mol": 397, "total_intensity_km_per_mol": 3198, "highest_polar_longitudinal_frequency_cm-1": 680, "lines": [{"frequency_cm-1": 76, "symmetry": "A1 (∥ c)", "relative_intensity": 0, "raman_active": true, "kinetic_energy": "F 74%, Cr 21%"}, {"frequency_cm-1": 83, "symmetry": "B2 (∥ b)", "relative_intensity": 1, "raman_active": true, "kinetic_energy": "F 85%"}, {"frequency_cm-1": 89, "symmetry": "A2", "relative_intensity": null, "raman_active": true, "kinetic_energy": "F 65%, Cr 26%"}, {"frequency_cm-1": 94, "symmetry": "B2 (∥ b)", "relative_intensity": 0, "raman_active": true, "kinetic_energy": "F 69%, Cr 20%"}, {"frequency_cm-1": 100, "symmetry": "B1 (∥ a)", "relative_intensity": 0, "raman_active": true, "kinetic_energy": "F 74%, Cr 22%"}, {"frequency_cm-1": 105, "symmetry": "A1 (∥ c)", "relative_intensity": 2, "raman_active": true, "kinetic_energy": "F 61%, Cr 25%"}, {"frequency_cm-1": 116, "symmetry": "B1 (∥ a)", "relative_intensity": 2, "raman_active": true, "kinetic_energy": "F 65%, Cr 28%"}, {"frequency_cm-1": 117, "symmetry": "A2", "relative_intensity": null, "raman_active": true, "kinetic_energy": "F 69%, Cr 21%"}, {"frequency_cm-1": 129, "symmetry": "A2", "relative_intensity": null, "raman_active": true, "kinetic_energy": "F 78%, Cr 18%"}, {"frequency_cm-1": 131, "symmetry": "B2 (∥ b)", "relative_intensity": 1, "raman_active": true, "kinetic_energy": "F 59%, Cr 38%"}, {"frequency_cm-1": 135, "symmetry": "A1 (∥ c)", "relative_intensity": 0, "raman_active": true, "kinetic_energy": "F 84%"}, {"frequency_cm-1": 140, "symmetry": "A1 (∥ c)", "relative_intensity": 0, "raman_active": true, "kinetic_energy": "F 81%"}, {"frequency_cm-1": 154, "symmetry": "B1 (∥ a)", "relative_intensity": 0, "raman_active": true, "kinetic_energy": "F 85%"}, {"frequency_cm-1": 165, "symmetry": "A2", "relative_intensity": null, "raman_active": true, "kinetic_energy": "F 84%"}, {"frequency_cm-1": 165, "symmetry": "B2 (∥ b)", "relative_intensity": 1, "raman_active": true, "kinetic_energy": "F 83%"}, {"frequency_cm-1": 170, "symmetry": "B1 (∥ a)", "relative_intensity": 6, "raman_active": true, "kinetic_energy": "F 75%, Li 21%"}, {"frequency_cm-1": 174, "symmetry": "A2", "relative_intensity": null, "raman_active": true, "kinetic_energy": "F 74%, Cr 23%"}, {"frequency_cm-1": 181, "symmetry": "B1 (∥ a)", "relative_intensity": 0, "raman_active": true, "kinetic_energy": "F 89%"}, {"frequency_cm-1": 181, "symmetry": "A2", "relative_intensity": null, "raman_active": true, "kinetic_energy": "F 85%"}, {"frequency_cm-1": 182, "symmetry": "A1 (∥ c)", "relative_intensity": 0, "raman_active": true, "kinetic_energy": "F 84%"}, {"frequency_cm-1": 195, "symmetry": "A2", "relative_intensity": null, "raman_active": true, "kinetic_energy": "F 73%, Li 24%"}, {"frequency_cm-1": 197, "symmetry": "A1 (∥ c)", "relative_intensity": 6, "raman_active": true, "kinetic_energy": "F 92%"}, {"frequency_cm-1": 197, "symmetry": "B2 (∥ b)", "relative_intensity": 9, "raman_active": true, "kinetic_energy": "F 93%"}, {"frequency_cm-1": 200, "symmetry": "A2", "relative_intensity": null, "raman_active": true, "kinetic_energy": "F 89%"}, {"frequency_cm-1": 204, "symmetry": "B1 (∥ a)", "relative_intensity": 0, "raman_active": true, "kinetic_energy": "F 72%, Li 27%"}, {"frequency_cm-1": 213, "symmetry": "A1 (∥ c)", "relative_intensity": 3, "raman_active": true, "kinetic_energy": "F 56%, Li 35%"}, {"frequency_cm-1": 214, "symmetry": "B2 (∥ b)", "relative_intensity": 0, "raman_active": true, "kinetic_energy": "F 92%"}, {"frequency_cm-1": 216, "symmetry": "B1 (∥ a)", "relative_intensity": 4, "raman_active": true, "kinetic_energy": "F 88%"}, {"frequency_cm-1": 221, "symmetry": "B2 (∥ b)", "relative_intensity": 0, "raman_active": true, "kinetic_energy": "F 53%, Li 46%"}, {"frequency_cm-1": 222, "symmetry": "A1 (∥ c)", "relative_intensity": 3, "raman_active": true, "kinetic_energy": "F 67%, Li 30%"}, {"frequency_cm-1": 226, "symmetry": "B1 (∥ a)", "relative_intensity": 15, "raman_active": true, "kinetic_energy": "F 63%, Li 32%"}, {"frequency_cm-1": 237, "symmetry": "A2", "relative_intensity": null, "raman_active": true, "kinetic_energy": "F 68%, Li 27%"}, {"frequency_cm-1": 239, "symmetry": "B2 (∥ b)", "relative_intensity": 0, "raman_active": true, "kinetic_energy": "F 86%"}, {"frequency_cm-1": 240, "symmetry": "A2", "relative_intensity": null, "raman_active": true, "kinetic_energy": "F 76%, Li 23%"}, {"frequency_cm-1": 242, "symmetry": "A1 (∥ c)", "relative_intensity": 13, "raman_active": true, "kinetic_energy": "F 54%, Li 37%"}, {"frequency_cm-1": 245, "symmetry": "A2", "relative_intensity": null, "raman_active": true, "kinetic_energy": "F 85%"}, {"frequency_cm-1": 248, "symmetry": "B1 (∥ a)", "relative_intensity": 16, "raman_active": true, "kinetic_energy": "F 66%, Li 30%"}, {"frequency_cm-1": 254, "symmetry": "A1 (∥ c)", "relative_intensity": 2, "raman_active": true, "kinetic_energy": "F 75%, Li 19%"}, {"frequency_cm-1": 254, "symmetry": "A2", "relative_intensity": null, "raman_active": true, "kinetic_energy": "F 50%, Li 42%"}, {"frequency_cm-1": 258, "symmetry": "B1 (∥ a)", "relative_intensity": 0, "raman_active": true, "kinetic_energy": "F 54%, Li 25%, Cr 22%"}, {"frequency_cm-1": 260, "symmetry": "A2", "relative_intensity": null, "raman_active": true, "kinetic_energy": "F 67%, Li 21%"}, {"frequency_cm-1": 260, "symmetry": "B2 (∥ b)", "relative_intensity": 36, "raman_active": true, "kinetic_energy": "F 68%, Li 26%"}, {"frequency_cm-1": 264, "symmetry": "B2 (∥ b)", "relative_intensity": 0, "raman_active": true, "kinetic_energy": "F 85%"}, {"frequency_cm-1": 265, "symmetry": "B1 (∥ a)", "relative_intensity": 10, "raman_active": true, "kinetic_energy": "F 68%, Li 29%"}, {"frequency_cm-1": 266, "symmetry": "B1 (∥ a)", "relative_intensity": 2, "raman_active": true, "kinetic_energy": "Li 67%, F 32%", "motion": "stretches Li–F"}, {"frequency_cm-1": 267, "symmetry": "A1 (∥ c)", "relative_intensity": 0, "raman_active": true, "kinetic_energy": "F 78%, Li 17%"}, {"frequency_cm-1": 272, "symmetry": "B2 (∥ b)", "relative_intensity": 0, "raman_active": true, "kinetic_energy": "Li 65%, F 32%", "motion": "stretches Li–F"}, {"frequency_cm-1": 273, "symmetry": "A2", "relative_intensity": null, "raman_active": true, "kinetic_energy": "Li 47%, F 47%", "motion": "stretches Li–F"}, {"frequency_cm-1": 280, "symmetry": "A1 (∥ c)", "relative_intensity": 6, "raman_active": true, "kinetic_energy": "F 51%, Li 47%", "motion": "stretches Li–F"}, {"frequency_cm-1": 281, "symmetry": "B1 (∥ a)", "relative_intensity": 2, "raman_active": true, "kinetic_energy": "F 55%, Li 43%", "motion": "stretches Li–F"}, {"frequency_cm-1": 289, "symmetry": "A1 (∥ c)", "relative_intensity": 31, "raman_active": true, "kinetic_energy": "F 59%, Li 37%", "motion": "stretches Li–F"}, {"frequency_cm-1": 289, "symmetry": "B2 (∥ b)", "relative_intensity": 9, "raman_active": true, "kinetic_energy": "Li 50%, F 46%", "motion": "stretches Li–F"}, {"frequency_cm-1": 296, "symmetry": "A1 (∥ c)", "relative_intensity": 11, "raman_active": true, "kinetic_energy": "Li 54%, F 46%", "motion": "stretches Li–F"}, {"frequency_cm-1": 299, "symmetry": "A2", "relative_intensity": null, "raman_active": true, "kinetic_energy": "Li 69%, F 28%", "motion": "stretches Li–F"}, {"frequency_cm-1": 300, "symmetry": "B2 (∥ b)", "relative_intensity": 9, "raman_active": true, "kinetic_energy": "F 79%, Li 18%"}, {"frequency_cm-1": 303, "symmetry": "B1 (∥ a)", "relative_intensity": 6, "raman_active": true, "kinetic_energy": "F 67%, Li 22%"}, {"frequency_cm-1": 307, "symmetry": "B2 (∥ b)", "relative_intensity": 10, "raman_active": true, "kinetic_energy": "F 68%, Li 23%"}, {"frequency_cm-1": 308, "symmetry": "A1 (∥ c)", "relative_intensity": 0, "raman_active": true, "kinetic_energy": "F 64%, Li 20%, Cr 16%"}, {"frequency_cm-1": 309, "symmetry": "A2", "relative_intensity": null, "raman_active": true, "kinetic_energy": "F 85%"}, {"frequency_cm-1": 314, "symmetry": "B1 (∥ a)", "relative_intensity": 10, "raman_active": true, "kinetic_energy": "F 72%, Li 16%", "motion": "stretches Li–F"}, {"frequency_cm-1": 319, "symmetry": "A1 (∥ c)", "relative_intensity": 7, "raman_active": true, "kinetic_energy": "F 73%, Li 18%"}, {"frequency_cm-1": 325, "symmetry": "B2 (∥ b)", "relative_intensity": 16, "raman_active": true, "kinetic_energy": "F 45%, Li 43%"}, {"frequency_cm-1": 328, "symmetry": "A2", "relative_intensity": null, "raman_active": true, "kinetic_energy": "Li 55%, F 33%", "motion": "stretches Li–F"}, {"frequency_cm-1": 332, "symmetry": "B2 (∥ b)", "relative_intensity": 10, "raman_active": true, "kinetic_energy": "F 57%, Li 37%", "motion": "stretches Li–F"}, {"frequency_cm-1": 333, "symmetry": "B1 (∥ a)", "relative_intensity": 7, "raman_active": true, "kinetic_energy": "F 62%, Li 25%"}, {"frequency_cm-1": 338, "symmetry": "A1 (∥ c)", "relative_intensity": 3, "raman_active": true, "kinetic_energy": "F 65%, Li 31%", "motion": "stretches Li–F"}, {"frequency_cm-1": 339, "symmetry": "B2 (∥ b)", "relative_intensity": 23, "raman_active": true, "kinetic_energy": "Li 54%, F 35%", "motion": "stretches Li–F"}, {"frequency_cm-1": 348, "symmetry": "B1 (∥ a)", "relative_intensity": 12, "raman_active": true, "kinetic_energy": "F 71%, Li 28%", "motion": "stretches Li–F"}, {"frequency_cm-1": 349, "symmetry": "A2", "relative_intensity": null, "raman_active": true, "kinetic_energy": "Li 60%, F 39%", "motion": "stretches Li–F"}, {"frequency_cm-1": 369, "symmetry": "A2", "relative_intensity": null, "raman_active": true, "kinetic_energy": "Li 63%, F 35%", "motion": "stretches Li–F"}, {"frequency_cm-1": 369, "symmetry": "A1 (∥ c)", "relative_intensity": 17, "raman_active": true, "kinetic_energy": "Li 69%, F 29%", "motion": "stretches Li–F"}, {"frequency_cm-1": 369, "symmetry": "B1 (∥ a)", "relative_intensity": 3, "raman_active": true, "kinetic_energy": "Li 60%, F 38%", "motion": "stretches Li–F"}, {"frequency_cm-1": 373, "symmetry": "B2 (∥ b)", "relative_intensity": 38, "raman_active": true, "kinetic_energy": "Li 57%, F 39%", "motion": "stretches Li–F"}, {"frequency_cm-1": 374, "symmetry": "A1 (∥ c)", "relative_intensity": 14, "raman_active": true, "kinetic_energy": "Li 56%, F 42%", "motion": "stretches Li–F"}, {"frequency_cm-1": 374, "symmetry": "A2", "relative_intensity": null, "raman_active": true, "kinetic_energy": "Li 63%, F 35%", "motion": "stretches Li–F"}, {"frequency_cm-1": 375, "symmetry": "B2 (∥ b)", "relative_intensity": 0, "raman_active": true, "kinetic_energy": "Li 49%, F 47%", "motion": "stretches Li–F"}, {"frequency_cm-1": 382, "symmetry": "A2", "relative_intensity": null, "raman_active": true, "kinetic_energy": "Li 47%, F 47%", "motion": "stretches Li–F"}, {"frequency_cm-1": 390, "symmetry": "A1 (∥ c)", "relative_intensity": 31, "raman_active": true, "kinetic_energy": "Li 72%, F 22%", "motion": "stretches Li–F"}, {"frequency_cm-1": 400, "symmetry": "B2 (∥ b)", "relative_intensity": 2, "raman_active": true, "kinetic_energy": "Li 53%, F 41%", "motion": "stretches Li–F"}, {"frequency_cm-1": 403, "symmetry": "B1 (∥ a)", "relative_intensity": 7, "raman_active": true, "kinetic_energy": "Li 51%, F 49%", "motion": "stretches Li–F"}, {"frequency_cm-1": 413, "symmetry": "B1 (∥ a)", "relative_intensity": 6, "raman_active": true, "kinetic_energy": "Li 76%, F 22%", "motion": "stretches Li–F"}, {"frequency_cm-1": 421, "symmetry": "B2 (∥ b)", "relative_intensity": 9, "raman_active": true, "kinetic_energy": "Li 65%, F 35%"}, {"frequency_cm-1": 421, "symmetry": "A2", "relative_intensity": null, "raman_active": true, "kinetic_energy": "Li 51%, F 48%", "motion": "stretches Li–F"}, {"frequency_cm-1": 422, "symmetry": "B1 (∥ a)", "relative_intensity": 7, "raman_active": true, "kinetic_energy": "F 54%, Li 46%"}, {"frequency_cm-1": 431, "symmetry": "B1 (∥ a)", "relative_intensity": 17, "raman_active": true, "kinetic_energy": "Li 65%, F 34%", "motion": "stretches Li–F"}, {"frequency_cm-1": 432, "symmetry": "A1 (∥ c)", "relative_intensity": 33, "raman_active": true, "kinetic_energy": "Li 88%", "motion": "stretches Li–F"}, {"frequency_cm-1": 440, "symmetry": "A1 (∥ c)", "relative_intensity": 22, "raman_active": true, "kinetic_energy": "Li 59%, F 34%", "motion": "stretches Li–F"}, {"frequency_cm-1": 442, "symmetry": "B2 (∥ b)", "relative_intensity": 4, "raman_active": true, "kinetic_energy": "Li 56%, F 43%", "motion": "stretches Li–F"}, {"frequency_cm-1": 443, "symmetry": "A2", "relative_intensity": null, "raman_active": true, "kinetic_energy": "Li 61%, F 38%", "motion": "stretches Li–F"}, {"frequency_cm-1": 454, "symmetry": "A1 (∥ c)", "relative_intensity": 0, "raman_active": true, "kinetic_energy": "F 75%, Li 20%", "motion": "stretches Cr–F and Li–F"}, {"frequency_cm-1": 458, "symmetry": "B1 (∥ a)", "relative_intensity": 1, "raman_active": true, "kinetic_energy": "F 62%, Li 34%"}, {"frequency_cm-1": 459, "symmetry": "B2 (∥ b)", "relative_intensity": 0, "raman_active": true, "kinetic_energy": "F 72%, Li 28%", "motion": "stretches Cr–F"}, {"frequency_cm-1": 462, "symmetry": "A1 (∥ c)", "relative_intensity": 0, "raman_active": true, "kinetic_energy": "F 87%", "motion": "stretches Cr–F"}, {"frequency_cm-1": 464, "symmetry": "A2", "relative_intensity": null, "raman_active": true, "kinetic_energy": "F 78%, Li 21%"}, {"frequency_cm-1": 473, "symmetry": "A2", "relative_intensity": null, "raman_active": true, "kinetic_energy": "F 73%, Li 27%", "motion": "stretches Li–F and Cr–F"}, {"frequency_cm-1": 482, "symmetry": "B2 (∥ b)", "relative_intensity": 0, "raman_active": true, "kinetic_energy": "F 48%, Li 45%"}, {"frequency_cm-1": 483, "symmetry": "B2 (∥ b)", "relative_intensity": 5, "raman_active": true, "kinetic_energy": "F 58%, Li 34%"}, {"frequency_cm-1": 492, "symmetry": "A1 (∥ c)", "relative_intensity": 3, "raman_active": true, "kinetic_energy": "Li 43%, F 43%", "motion": "stretches Li–F and Cr–F"}, {"frequency_cm-1": 493, "symmetry": "A2", "relative_intensity": null, "raman_active": true, "kinetic_energy": "Li 55%, F 37%", "motion": "stretches Li–F"}, {"frequency_cm-1": 501, "symmetry": "B1 (∥ a)", "relative_intensity": 6, "raman_active": true, "kinetic_energy": "F 55%, Li 39%", "motion": "stretches Li–F and Cr–F"}, {"frequency_cm-1": 509, "symmetry": "B1 (∥ a)", "relative_intensity": 0, "raman_active": true, "kinetic_energy": "F 67%, Li 23%", "motion": "stretches Cr–F and Li–F"}, {"frequency_cm-1": 510, "symmetry": "B2 (∥ b)", "relative_intensity": 85, "raman_active": true, "kinetic_energy": "F 57%, Cr 35%", "motion": "stretches Cr–F"}, {"frequency_cm-1": 524, "symmetry": "B1 (∥ a)", "relative_intensity": 100, "raman_active": true, "kinetic_energy": "F 62%, Cr 30%", "motion": "stretches Cr–F"}, {"frequency_cm-1": 531, "symmetry": "A1 (∥ c)", "relative_intensity": 75, "raman_active": true, "kinetic_energy": "F 54%, Cr 34%", "motion": "stretches Cr–F"}, {"frequency_cm-1": 535, "symmetry": "B2 (∥ b)", "relative_intensity": 0, "raman_active": true, "kinetic_energy": "F 55%, Cr 35%", "motion": "stretches Cr–F"}, {"frequency_cm-1": 540, "symmetry": "A2", "relative_intensity": null, "raman_active": true, "kinetic_energy": "F 54%, Cr 34%", "motion": "stretches Cr–F"}, {"frequency_cm-1": 546, "symmetry": "A1 (∥ c)", "relative_intensity": 0, "raman_active": true, "kinetic_energy": "F 91%", "motion": "stretches Cr–F"}, {"frequency_cm-1": 553, "symmetry": "B1 (∥ a)", "relative_intensity": 0, "raman_active": true, "kinetic_energy": "F 48%, Cr 35%, Li 17%", "motion": "stretches Cr–F"}, {"frequency_cm-1": 558, "symmetry": "A1 (∥ c)", "relative_intensity": 3, "raman_active": true, "kinetic_energy": "F 57%, Cr 34%", "motion": "stretches Cr–F"}, {"frequency_cm-1": 567, "symmetry": "A1 (∥ c)", "relative_intensity": 0, "raman_active": true, "kinetic_energy": "Li 37%, Cr 32%, F 32%", "motion": "stretches Cr–F"}, {"frequency_cm-1": 572, "symmetry": "B2 (∥ b)", "relative_intensity": 1, "raman_active": true, "kinetic_energy": "F 62%, Cr 21%, Li 17%", "motion": "stretches Cr–F"}, {"frequency_cm-1": 573, "symmetry": "A2", "relative_intensity": null, "raman_active": true, "kinetic_energy": "F 62%, Li 22%, Cr 16%", "motion": "stretches Cr–F and Li–F"}, {"frequency_cm-1": 575, "symmetry": "B1 (∥ a)", "relative_intensity": 3, "raman_active": true, "kinetic_energy": "Cr 36%, Li 35%, F 29%", "motion": "stretches Cr–F"}, {"frequency_cm-1": 597, "symmetry": "B1 (∥ a)", "relative_intensity": 2, "raman_active": true, "kinetic_energy": "F 63%, Li 35%", "motion": "stretches Li–F"}, {"frequency_cm-1": 615, "symmetry": "A2", "relative_intensity": null, "raman_active": true, "kinetic_energy": "F 50%, Cr 41%", "motion": "stretches Cr–F"}, {"frequency_cm-1": 637, "symmetry": "A2", "relative_intensity": null, "raman_active": true, "kinetic_energy": "F 47%, Li 33%, Cr 20%", "motion": "stretches Li–F and Cr–F"}, {"frequency_cm-1": 641, "symmetry": "B2 (∥ b)", "relative_intensity": 2, "raman_active": true, "kinetic_energy": "F 46%, Li 36%, Cr 18%", "motion": "stretches Li–F and Cr–F"}]}, "ground_state": {"method": "r²SCAN+U", "program": "dft", "energy_above_hull_meV_per_atom": 0, "magnetic_order": "antiferromagnetic", "kind_of_order_is_decided_in_this_method": false}, "notes_on_the_results": {"notes": ["The second strongest line, at 510 cm⁻¹, is 85% as strong as the strongest, so a small error could make them change places.", "The Born charges, as means over directions and each element's atoms, are 1.10 for Li, 2.97 for Cr and −1.04 for F. A line's dipole needn't follow from the mean Born charges, since their principal values run from −1.66 to −0.64 for F.", "The remaining notes are on the crystal's structure and ground state.", "The magnetic order is undecided, since the lowest states are too close to rank with confidence."]}, "run_times": {"this_property": ["r²SCAN+U finite-difference Γ-point phonons with their ground state (40 atoms, 24 k-points, spin-polarised): 13 min on 16 vCPUs (AMD EPYC).", "r²SCAN+U single point with Berry-phase polarisation, 61 runs (40 atoms, 45 k-points, spin-polarised): 19 to 79 s each on 16 vCPUs, summing to 35 min.", "HSE06 single point (40 atoms, 12 k-points, spin-polarised): 85 s on 16 vCPUs (Intel Xeon).", "HSE06 DFPT permittivity and Born charges with their ground state (40 atoms, 12 k-points, further k-points of its own for the field's response, spin-polarised): 12 min on 32 vCPUs (Intel Xeon).", "Together these used 19 vCPU-hours."]}}